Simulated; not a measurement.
{"formula": "InP", "space_group": "F-43m", "property": "a dopant's or impurity's charge states, levels and formation energy", "of": {"defect": "Zr on In's site"}, "series": ["Guests on In's site in InP (F-43m)", "Zr on In's site in different crystals"], "results": {"r²SCAN+rVV10": {"method": {"name": "r²SCAN+rVV10 supercell at one k-point, searched from several starting structures in PBEsol, corrected for its size, and set against HSE06's band edges, with the energies of the states that are stable or nearly so from a larger supercell of 128 atoms at four k-points", "program": "VASP 6.6.1 for the supercells and the alignment of the band edges, and our DFT code for the host's permittivities, gap in HSE06 and competing phases, with our own scripts for the search, the relaxations and the size correction", "known_error": "As it's run here, against 33 measured levels of 4d and 5d metals on a site (21 in Si or Ge), this method was 0.18 eV off on average, or 14% of the gap (35% at worst), and mostly too high, where guessing mid-gap is 26% off. Any that it didn't find in the gap (5) count as at its edge. That passed our mark. As it's run here, 16 levels of single donors were 0.12 eV from measured ones on average, or 39% of their mean depth. It gave no value for 4 more, which may be the harder ones. The tests of the method as it's run here weren't blind: the calculation, and our rules for which values count, were refined after results on those cases had been seen, though nothing was fitted to them. With earlier builds and no larger supercell, a blind test missed our pass mark on 20 donors, whose depths were 0.15 eV from measured ones on average (75% of the mean depth). Formation energies were checked only for 8 interstitial 3d metals in Si, and were 0.43 eV (16%) from measured ones on average, and mostly too low.", "formation_energies": "They are VASP's, all lowered by 0.01 eV, which is our DFT code's difference from it on single points at a charge of +1, each with its own elements. That is because VASP's PAW files here are lighter."}, "values": {"host_band_gap_in_HSE06_eV": 1.42, "stable_charges": [1, 0], "further_charges_may_be_stable": true, "transition_levels": [{"charges": "+1/0", "rests_on": "the carrier's orbital in the distorted cell without it, which avoids self-interaction", "above_valence_band_eV": 1.36, "below_conduction_band_eV": 0.05, "kind": "electron localised at the defect"}], "formation_energy_with_fermi_level_at_valence_band_top_eV": {"+1": 1.08, "0": 2.44, "-1": 4.4}, "formation_energy_with_fermi_level_in_mid_gap_eV": 1.79, "growth_for_these_energies": {"favours_the_defect": "most", "chemical_potentials_from_elements_at_0_K_eV": {"Zr": -2.97, "In": -0.51}, "in_equilibrium_with": ["solid ZrP from the Materials Project"]}, "unpaired_electrons": {"+1": 0, "0": 1}}, "bader_charges": {"method": "Bader's partition of r²SCAN+rVV10's density in our DFT code, on VASP's structures and spins, in units of e. They are usually much smaller than formal charges.", "by_the_cell's_charge": {"+1": {"guest": 1.89, "atom_that_it_replaces": 0.97, "nearest_neighbours": [{"element": "P", "count": 4, "mean_charge": -1.14, "in_the_perfect_crystal": -0.97}]}}}, "second_code": {"method": "Our DFT code repeated the stable states in r²SCAN+rVV10 as single points on VASP's structures and spins, with its own PAW files and its own energies of the elements. It then searched each for a lower electronic state, with the spin free and the atoms held. The structures, the band edges, any change in a larger supercell and any hydrogen-like estimate are taken from the first calculation, so those aren't checked. For a localised carrier only the closed shell at its structure was repeated, since its energy is taken from that.", "levels_above_valence_band": {"(+1/0)": {"VASP_eV": 1.36, "dft_eV": 1.37, "difference_as_percent_of_the_gap": 0.8}}, "formation_energy_from_the_elements_in_mid_gap": {"VASP_eV": -0.66, "dft_eV": -0.67, "difference_as_percent": -0.8}, "search_by_charge": {"+1": "It found no state more than 0.05 eV lower."}}}, "HSE06": {"method": {"name": "HSE06 supercell at one k-point, with the atoms relaxed from where r²SCAN+rVV10 left them after a search in PBEsol, and corrected for its size, with r²SCAN+rVV10's changes of energy in a larger supercell of 128 atoms at four k-points", "program": "Our DFT code, after the semilocal runs in VASP 6.6.1, with our own scripts for the search, the relaxations and the size correction", "known_error": "As it's run here, against 33 measured levels of 4d and 5d metals on a site (21 in Si or Ge), this method was 0.12 eV off on average, or 10% of the gap (32% at worst), and mostly too high, where guessing mid-gap is 26% off. Any that it didn't find in the gap (6) count as at its edge. That passed our mark. As it's run here, 19 levels of single donors were 0.10 eV from measured ones on average, or 32% of their mean depth. It gave no value for 1 more, which may be the harder ones. The tests of the method as it's run here weren't blind: the calculation, and our rules for which values count, were refined after results on those cases had been seen, though nothing was fitted to them. With an earlier build of VASP, no larger supercell and the atoms held, a blind test missed our pass mark on 20 donors, whose depths were 0.13 eV from measured ones on average (59% of the mean depth)."}, "values": {"host_band_gap_eV": 1.42, "stable_charges": [1, 0], "further_charges_may_be_stable": true, "transition_levels": [{"charges": "+1/0", "above_valence_band_eV": 1.37, "below_conduction_band_eV": 0.05}]}}, "DD-RSH-CAM": {"method": {"name": "DD-RSH-CAM supercell at one k-point, with the atoms relaxed from where r²SCAN+rVV10 left them after a search in PBEsol, and corrected for its size, with r²SCAN+rVV10's changes of energy in a larger supercell of 128 atoms at four k-points", "program": "Our DFT code, after the semilocal runs in VASP 6.6.1, with our own scripts for the search, the relaxations and the size correction", "known_error": "As it's run here, against 31 measured levels of 4d and 5d metals on a site (21 in Si or Ge), this method was 0.17 eV off on average, or 13% of the gap (32% at worst), and mostly too high, where guessing mid-gap is 25% off. Any that it didn't find in the gap (6) count as at its edge. That passed our mark. It gave no value for 2 more. As it's run here, 20 levels of single donors were 0.15 eV from measured ones on average, or 50% of their mean depth, and mostly too deep. The tests of the method as it's run here weren't blind: the calculation, and our rules for which values count, were refined after results on those cases had been seen, though nothing was fitted to them. With an earlier build of VASP, no larger supercell and the atoms held, a blind test missed our pass mark on 17 donors, whose depths were 0.19 eV from measured ones on average (79% of the mean depth)."}, "values": {"host_band_gap_eV": 1.45, "stable_charges": [1, 0], "further_charges_may_be_stable": true, "transition_levels": [{"charges": "+1/0", "above_valence_band_eV": 1.44, "below_conduction_band_eV": 0.01}]}}}, "agreement": "The functionals r²SCAN+rVV10, HSE06 and DD-RSH-CAM agree that this defect can turn positive (a donor level), and that it is stable at a charge of +1 and 0. A level counts here however deep it is, and needn't dope the crystal. Further charges may be stable in each. The one level that can be compared is (+1/0): r²SCAN+rVV10, HSE06 and DD-RSH-CAM put it 96%, 96% and 99% of the way up their gaps, and differ by 3% of the gap. These results aren't independent: the hybrids start from r²SCAN+rVV10's structures and spins, or from each other's, and try no other charge, and r²SCAN+rVV10 takes HSE06's band edges.", "formation_energy_from_the_elements_in_mid_gap": {"about": "The guest comes from its element at 0 K, and any atom that it replaces returns to its own, so no compound limits their chemical potentials. The Fermi level is in the middle of HSE06's gap, and each method has its own lowest charge there. The elements have r²SCAN's structures and magnetic orders in each method, but for weak moments and moves worth under 0.05 eV, and any change that r²SCAN found in a larger supercell is added in each. Unless it's noted otherwise, the r²SCAN and rev-vdW-DF2 values are VASP's, shifted by our DFT code's difference from it on single points in r²SCAN. The HSE06 value comes from the same code and supercells as its levels, with no dispersion forces. The rev-vdW-DF2 value comes from single points in VASP on r²SCAN's structures and spins, at each charge within 0.5 eV of the lowest in r²SCAN. HSE06's and rev-vdW-DF2's formation energies haven't been checked against measurements. HSE06's value rests on elemental Zr, and a hybrid is poorly suited to a metal with partly filled d bands.", "r²SCAN+rVV10": {"program": "VASP, shifted towards our DFT code", "charge": 1, "energy_eV": -0.67}, "HSE06": {"program": "our DFT code", "charge": 1, "energy_eV": -0.65, "by_charge_with_fermi_level_at_valence_band_top_eV": {"+1": -1.35, "0": 0.01}}, "rev-vdW-DF2": {"program": "VASP, shifted towards our DFT code", "charge": 1, "energy_eV": -0.59}, "agreement": {"on_the_sign": "they agree", "spread_eV": 0.08, "spread_as_percent_of_the_mean_size": 13}}, "explaining_quantities": {"about": "These are for the first supercell, and the charges that came out stable, except those whose energy is only an estimate. Each functional relaxes from the last one's structure, and stops once it's predicted to gain under 8 meV more (16 in r²SCAN, after its first step), so distances may be a few hundredths of an Å off its own minimum, or still the last one's. One k-point can split bonds that should be equal, by as much as 6% for a soft centre in a narrow gap, and so a splitting of that size doesn't show a real distortion. A guest's move off its site may be false too. Orbitals are Kohn–Sham ones at the supercell's one k-point, which misses the band edges, and count from that functional's own valence-band top with no correction for the cell's charge, so they aren't transition levels. The nearest atoms needn't all be bonded.", "host_band_edges_on_r²SCAN+rVV10's_structure_with_the_mean_potentials_aligned": {"r²SCAN+rVV10": {"valence_band_top_eV": 0.0, "conduction_band_bottom_eV": 1.06}, "HSE06": {"valence_band_top_eV": -0.24, "conduction_band_bottom_eV": 1.18}}, "host_static_permittivity_in_r²SCAN_principal_values": [12.5, 12.5, 12.5], "r²SCAN+rVV10": {"moments_and_shares": "within VASP's atomic spheres", "nearest_atoms_of_the_replaced_atom_Å": {"P": [2.54, 2.55, 2.55, 2.55]}, "by_charge": {"+1": {"nearest_atoms_Å": {"P": [2.55, 2.55, 2.55, 2.55]}, "guest_off_its_site_Å": 0.1, "largest_move_of_a_host_atom_Å": 0.07, "the_cell's_moment_μB": 0, "highest_filled_orbital": {"eV": -0.21, "percent_on_the_guest": 2}, "lowest_empty_orbital": {"eV": 1.35, "percent_on_the_guest": 69}}, "0": {"nearest_atoms_Å": {"P": [2.53, 2.53, 2.54, 2.55]}, "guest_off_its_site_Å": 0.07, "largest_move_of_a_host_atom_Å": 0.05, "percent_of_the_trapped_carrier_on_the_guest": 69}}}, "HSE06": {"moments_and_shares": "Hirshfeld's and Voronoi's, in our DFT code", "nearest_atoms_of_the_replaced_atom_Å": {"P": [2.54, 2.55, 2.55, 2.55]}, "by_charge": {"+1": {"nearest_atoms_Å": {"P": [2.52, 2.52, 2.53, 2.53]}, "guest_off_its_site_Å": 0.09, "largest_move_of_a_host_atom_Å": 0.09, "the_cell's_moment_μB": 0, "highest_filled_orbital": {"eV": -0.26, "percent_on_the_guest": 1}, "lowest_empty_orbital": {"eV": 1.82, "percent_on_the_guest": 48}}, "0": {"no_atom_moved_in_this_functional": true, "nearest_atoms_Å": {"P": [2.55, 2.55, 2.56, 2.56]}, "guest_off_its_site_Å": 0.06, "largest_move_of_a_host_atom_Å": 0.05, "the_cell's_moment_μB": 1, "moment_on_the_guest_μB": 0.65, "highest_filled_orbital": {"eV": 1.17, "percent_on_the_guest": 53}, "lowest_empty_orbital": {"eV": 2.18, "percent_on_the_guest": 45}}}}, "DD-RSH-CAM": {"moments_and_shares": "Hirshfeld's and Voronoi's, in our DFT code", "nearest_atoms_of_the_replaced_atom_Å": {"P": [2.54, 2.55, 2.55, 2.55]}, "by_charge": {"+1": {"nearest_atoms_Å": {"P": [2.51, 2.51, 2.52, 2.52]}, "guest_off_its_site_Å": 0.1, "largest_move_of_a_host_atom_Å": 0.1, "the_cell's_moment_μB": 0, "highest_filled_orbital": {"eV": -0.25, "percent_on_the_guest": 1}, "lowest_empty_orbital": {"eV": 1.93, "percent_on_the_guest": 46}}, "0": {"no_atom_moved_in_this_functional": true, "nearest_atoms_Å": {"P": [2.53, 2.53, 2.54, 2.55]}, "guest_off_its_site_Å": 0.07, "largest_move_of_a_host_atom_Å": 0.05, "the_cell's_moment_μB": 1, "moment_on_the_guest_μB": 0.64, "highest_filled_orbital": {"eV": 1.17, "percent_on_the_guest": 52}, "lowest_empty_orbital": {"eV": 2.24, "percent_on_the_guest": 43}}}}}, "structure": {"host": {"relaxed_in": "r²SCAN+rVV10", "relaxed_by": "our DFT code", "cell": {"a": 5.886}, "sites": [["In", "4a", 0, 0, 0], ["P", "4c", 0.25, 0.25, 0.25]], "starting_structure": "a measured one from the Crystallography Open Database"}, "defect_in_r²SCAN+rVV10": {"supercell_vectors_Å": [[-8.829, 0.0, 8.829], [0.0, 8.829, 8.829], [-8.829, 8.829, 0.0]], "the_16_nearest_atoms_from_the_guest_by_charge_Å": {"+1": [["P", -1.52, -1.4, 1.49], ["P", 1.49, -1.4, -1.51], ["P", 1.43, 1.56, 1.42], ["P", -1.44, 1.54, -1.43], ["In", 2.97, -2.88, 0.01], ["In", 0.0, -2.88, 2.97], ["In", -0.03, -2.87, -2.99], ["In", -2.99, -2.88, -0.03], ["In", 2.95, 0.09, 2.94], ["In", -2.97, 0.09, -2.96], ["In", -2.98, 0.13, 2.96], ["In", 2.96, 0.13, -2.98], ["In", -0.04, 3.05, 2.94], ["In", 2.94, 3.05, -0.05], ["In", 0.01, 3.04, -2.96], ["In", -2.96, 3.05, 0.02]], "0": [["P", 1.49, -1.42, -1.47], ["P", -1.51, -1.41, 1.46], ["P", 1.43, 1.53, 1.45], ["P", -1.45, 1.52, -1.45], ["In", -0.01, -2.87, 2.94], ["In", -0.01, -2.87, -2.94], ["In", 2.96, -2.9, -0.01], ["In", -2.98, -2.89, 0.0], ["In", 2.93, 0.08, 2.94], ["In", 2.94, 0.07, -2.95], ["In", -2.95, 0.08, -2.94], ["In", -2.96, 0.07, 2.95], ["In", 2.92, 3.01, 0.0], ["In", -2.94, 3.0, 0.0], ["In", -0.01, 3.01, -2.94], ["In", -0.02, 3.02, 2.94]]}}}, "notes": {"on all the methods": ["Charges from +1 to −1 were calculated, in a supercell of 54 atoms whose images lie 12.5 Å apart. There, at one mean-value k-point, away from Γ, VASP relaxed 19 defect structures with PBEsol, and then, with r²SCAN+rVV10, the best at each charge that the defect held. A relaxation stops, often at its first step in the second functional, once it is predicted to gain under 4 meV more in the first or 8 meV in the second (16 after its first step), and that gain is counted. One that runs out of steps may have up to 50 meV left. The size correction (after Kumagai and Oba) uses a static permittivity of 12.5. Of the structures in PBEsol, 8 began from random distortions, at charges of +1 and 0. Where PBEsol left other forms near the best there, the lowest few were relaxed in r²SCAN+rVV10 too. That stage found no clearly lower state that is counted.", "Only the nearest neighbours are listed, so longer bonds may be left out.", "Every value leaves out spin–orbit coupling, which in r²SCAN+rVV10 narrows the host's gap by 0.03 eV (3%).", "The host was relaxed with its symmetry kept. On a coarser k-mesh that both codes took, VASP's gap with the supercell's PAW files differs from our DFT code's in HSE06 by −0.004 eV (−0.2%), and in DD-RSH-CAM by −0.016 eV (−1.1%).", "DD-RSH-CAM's share of exact exchange comes from the electronic permittivity in r²SCAN, and wasn't made self-consistent. Fitted to the screening in the random-phase approximation on r²SCAN's bands, its inverse range is 1.20 Å⁻¹.", "The search can still miss a lower structure. In 91 settled defects of a random sample, twelve further random starting structures at each charge that they held lowered the least energy at some Fermi level by over 0.1 eV in 11, in r²SCAN's first supercell. The median of those falls was 0.4 eV (17% of the gap), and the largest 1.9 eV. Counting unstable charges too, 27 of 424 states fell by over 0.1 eV. This record's values include no such further random structures.", "To scale any error here, 0.1 eV is 7.1% of this crystal's gap in HSE06. The tests and other runs of ours that the methods' notes cite mostly used earlier builds of the programs."], "on r²SCAN+rVV10": ["Aligned by the mean electrostatic potential, HSE06's valence-band top lies 0.24 eV below r²SCAN+rVV10's, and its conduction-band bottom 0.12 eV above r²SCAN+rVV10's, whose gap is 1.06 eV with the supercell's settings. Unless it is said below, a deep level stays put while those edges move, so its depth changes by that edge's shift.", "With r²SCAN+rVV10, VASP also relaxed the states that are stable or nearly so in a larger supercell, of 128 atoms whose images lie 16.6 Å apart, and corrected them likewise. That changed their energies by +0.04 eV at +1, +0.04 eV at 0 and +0.05 eV at 0 with the electron trapped. In that cell they and the perfect crystal were last relaxed with four k-points in place of one, which by itself changed their energies by up to 0.02 eV, except that a state with a trapped or a widely spread carrier kept one, and takes that change from a state without it. The results include those changes, while the structures are the first cell's. Any other charge takes the change of the nearest one that was repeated without a trapped carrier. Counting from the valence-band top, the first cell alone gave (+1/0) at 1.35 eV.", "At the level (+1/0) the electron is localised on a single Zr (one with 4 P neighbours). Its energy is taken from the orbital that it fills, in the distorted cell with that orbital empty, since r²SCAN would spread it out, and moves with the conduction-band bottom from r²SCAN to HSE06. It isn't known whether the defect can turn negative, since no starting structure put a second electron into the first one's distortion.", "At a charge of +1, it has 4 P at 2.55 Å, where In had 4 P at 2.55 Å. At a charge of 0 the defect has the localised electron. 69% of its orbital is on one Zr. The Zr's 4 bonds to P, of 2.55 Å, shorten by 0.01 Å.", "Where Zr has a partly filled d or f shell, its levels are less sure, since r²SCAN misplaces such a shell.", "These further numbers aren't settled. The distortion that traps the electron costs 0.12 eV, so that its light would peak at 1.24 eV.", "The chemical potentials rest on energies at 0 K in r²SCAN+rVV10, by our DFT code, of the elements, the host and any competing phases, each relaxed within its symmetry and searched for lower magnetic states in small cells. Those phases were picked from lists of known and predicted crystals by earlier calculations and learned potentials' estimates, so one may have been missed. Unmeasured cells that seem to be only the host with a little of the guest weren't counted.", "The formation energy depends only on the difference between the two chemical potentials, and other pairs may give the same."], "on HSE06": ["Our DFT code then relaxed the perfect cell and four of the defect's structures in HSE06, on the same lattice but without dispersion forces. The perfect cell's atoms hardly moved. The valence-band top is the perfect cell's highest level, moved by HSE06's step from its k-point to the true top, and the gap of 1.4 eV is HSE06's by our DFT code.", "At each structure's end our DFT code searched for a lower electronic state, with the net spin free. The atoms were held in that search, so it can miss a state that is lower only once they have moved. For the states that count it found none more than 0.03 eV lower.", "With r²SCAN+rVV10, VASP also relaxed the states that are stable or nearly so in a larger supercell, of 128 atoms whose images lie 16.6 Å apart, and corrected them likewise. That changed their energies by +0.04 eV at +1 and +0.05 eV at 0. In that cell they and the perfect crystal were last relaxed with four k-points in place of one, which by itself changed their energies by up to 0.02 eV, except that a state with a trapped or a widely spread carrier kept one, and takes that change from a state without it. HSE06 wasn't run in that cell, and its energies at those charges are given the same changes. Any other charge takes the change of the nearest one that was repeated without a trapped carrier. Where its own electron is spread and not trapped, that state takes the change of the one without it.", "As the Fermi level rises through the gap, the defect's charge goes from +1 to 0. (+1/0) lies 1.37 eV above the valence-band top and 0.05 eV below the conduction-band bottom. No negative state was found to be stable in the gap (but no starting structure put a second electron into the first one's distortion).", "Counting from the valence-band top, the study from r²SCAN+rVV10's energies, in the same gap, has (+1/0) at 1.36 eV. That study's energy at a charge of 0 isn't plain r²SCAN's, whose self-interaction tends to spread a carrier. The trapped electron's energy is taken from its orbital, as calculated in the same structure without that carrier.", "At a charge of +1, it has 4 P at 2.53 Å, where In had 4 P at 2.55 Å. At a charge of 0, with one unpaired electron and 65% of the atoms' spin on one Zr, it has 4 P at 2.56 Å, where In had 4 P at 2.55 Å.", "The defect's own relaxation in HSE06 gained 0.01 eV at +1, 0.00 eV at 0 and 0.00 eV at −1.", "Where Zr has a partly filled d or f shell, its levels are less sure, since its starting structures and spins come from semilocal functionals, and a hybrid too can misplace such a shell."], "on DD-RSH-CAM": ["Our DFT code then relaxed the perfect cell and four of the defect's structures in DD-RSH-CAM, on the same lattice but without dispersion forces. The perfect cell's atoms hardly moved. The valence-band top is the perfect cell's highest level, moved by DD-RSH-CAM's step from its k-point to the true top, and the gap of 1.5 eV is DD-RSH-CAM's by our DFT code. DD-RSH-CAM's share of exact exchange falls from 100% at short range to 10% at long range, which is the inverse of the crystal's electronic permittivity, and is half way between at 0.4 Å.", "At each structure's end our DFT code searched for a lower electronic state, with the net spin free. The atoms were held in that search, so it can miss a state that is lower only once they have moved. For the states that count it found none more than 0.03 eV lower.", "With r²SCAN+rVV10, VASP also relaxed the states that are stable or nearly so in a larger supercell, of 128 atoms whose images lie 16.6 Å apart, and corrected them likewise. That changed their energies by +0.04 eV at +1 and +0.05 eV at 0. In that cell they and the perfect crystal were last relaxed with four k-points in place of one, which by itself changed their energies by up to 0.02 eV, except that a state with a trapped or a widely spread carrier kept one, and takes that change from a state without it. DD-RSH-CAM wasn't run in that cell, and its energies at those charges are given the same changes. Any other charge takes the change of the nearest one that was repeated without a trapped carrier. Where its own electron is spread and not trapped, that state takes the change of the one without it.", "As the Fermi level rises through the gap, the defect's charge goes from +1 to 0. (+1/0) lies 1.44 eV above the valence-band top and 0.01 eV below the conduction-band bottom. No negative state was found to be stable in the gap (but no starting structure put a second electron into the first one's distortion).", "Counting from the valence-band top, the study from r²SCAN+rVV10's energies, in HSE06's gap of 1.4 eV, has (+1/0) at 1.36 eV. That puts (+1/0) 0.05 eV below HSE06's conduction-band bottom. That study's energy at a charge of 0 isn't plain r²SCAN's, whose self-interaction tends to spread a carrier. The trapped electron's energy is taken from its orbital, as calculated in the same structure without that carrier.", "At a charge of +1, it has 4 P at 2.52 Å, where In had 4 P at 2.55 Å. At a charge of 0, with one unpaired electron and 63% of the atoms' spin on one Zr, it has 4 P at 2.54 Å, where In had 4 P at 2.55 Å.", "The defect's own relaxation in DD-RSH-CAM gained 0.01 eV at +1, 0.00 eV at 0 and 0.01 eV at −1.", "Where Zr has a partly filled d or f shell, its levels are less sure, since its starting structures and spins come from semilocal functionals, and a hybrid too can misplace such a shell."]}, "run_times": ["HSE06 single point, with a search for lower states, in our DFT code (54 atoms): 141 s on 8 vCPUs (AMD EPYC).", "HSE06 relaxation, with a search for lower states, in our DFT code (54 atoms): 51 s on 8 vCPUs (AMD EPYC).", "HSE06 band edges of the host in our DFT code (2 atoms): 5 s on 16 vCPUs (AMD EPYC).", "HSE06 relaxation, with a search for lower states, in our DFT code, 4 runs (54 atoms): 14 to 29 s each on one H200.", "DD-RSH-CAM single point, with a search for lower states, in our DFT code (54 atoms): 185 s on 8 vCPUs (AMD EPYC).", "DD-RSH-CAM relaxation, with a search for lower states, in our DFT code (54 atoms): 76 s on 8 vCPUs (AMD EPYC).", "DD-RSH-CAM band edges of the host in our DFT code (2 atoms): 6 s on 16 vCPUs (AMD EPYC).", "DD-RSH-CAM relaxation, with a search for lower states, in our DFT code, 4 runs (54 atoms): 21 to 34 s each on one H200.", "HSE06 single point of a reference in our DFT code, 2 runs (1 to 2 atoms): 15 to 18 s each on 8 vCPUs (AMD EPYC).", "r²SCAN+rVV10 single point, with a search for lower states, in our DFT code, 3 runs (54 atoms): 37 to 41 s each on 8 vCPUs (AMD EPYC).", "r²SCAN+rVV10 single point of a reference in our DFT code, 2 runs (1 to 2 atoms): 3 to 8 s each on 8 vCPUs (AMD EPYC)."]}